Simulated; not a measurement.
{"formula": "Sn6SiO8", "space_group": "F-43m", "property": "Seebeck coefficient against doping and temperature", "of": {"carriers": "holes"}, "method": {"name": "Boltzmann equation at a constant relaxation time, on r²SCAN's bands with spin–orbit coupling", "program": "The DFT code and BoltzTraP2 26.3.1"}, "notes": ["BoltzTraP2 interpolated the bands from 95 k-points that symmetry leaves distinct, and misses further points near the edges by about 1 meV.", "Each mass is that of one parabolic band with as many holes and the same conductivity or Seebeck coefficient.", "While one sign of carrier conducts, the coefficient depends on how the relaxation time changes with energy, and not on its length. The second set of values has scattering in proportion to the density of states, which in doped crystals missed measurements by more, nearly always falling short, and sometimes had the wrong sign.", "The highest power factor is sought among the dopings of 10¹⁷ to 10²¹ per cm³ that give the coefficient the carriers' own sign, and leave the Fermi level within 0.5 eV of the gap.", "Doping only moves the Fermi level in the static crystal's bands, which is crude at 10²¹ per cm³. Phonon drag and polarons are left out, and whether the crystal can be so doped or so heated isn't calculated.", "The remaining notes are on the crystal's structure and ground state.", "The gap in r²SCAN is typically 20 to 30% too narrow, by our tests."], "caution": "Some of these results are doubtful; see the notes after them.", "structure": {"cell": {"a": 10.358}, "sites": [["Sn", "24f", 0.2411, 0, 0], ["Si", "4c", 0.25, 0.25, 0.25], ["O", "16e", 0.1579, 0.1579, 0.1579], ["O", "16e", 0.8964, 0.8964, 0.8964]], "relaxed_in": "r²SCAN", "starting_structure": "a calculated one from the Open Quantum Materials Database"}, "values": {"net_doping_per_cm3": [1e+18, 1e+19, 1e+20, 1e+21], "seebeck_coefficient_microvolt_per_K": {"300 K": [700, 502, 304, 110], "600 K": [751, 552, 354, 154], "900 K": [776, 578, 379, 178]}, "seebeck_coefficient_with_scattering_by_density_of_states_microvolt_per_K": {"300 K": [677, 479, 282, 96], "600 K": [737, 539, 341, 144], "900 K": [776, 580, 382, 188]}, "conductivity_over_relaxation_time_1e18_per_ohm_m_s": {"300 K": [0.019, 0.19, 1.9, 18], "600 K": [0.016, 0.16, 1.6, 15], "900 K": [0.014, 0.14, 1.3, 12]}, "undoped_seebeck_coefficient_microvolt_per_K": {"900 K": -568}, "undoped_seebeck_coefficient_with_scattering_by_density_of_states_microvolt_per_K": {"900 K": -922}, "undoped_conductivity_over_relaxation_time_1e18_per_ohm_m_s": {"900 K": 0.00043}, "undoped_carriers_of_each_sign_per_cm3": {"900 K": 7200000000000000.0}, "fermi_level_below_the_valence_band_top_eV": {"300 K": [-0.15, -0.09, -0.03, 0.06], "600 K": [-0.35, -0.23, -0.11, 0.03], "900 K": [-0.57, -0.39, -0.21, -0.01]}, "conductivity_mass_in_electron_masses": {"300 K": [1.5, 1.5, 1.5, 1.6], "600 K": [1.7, 1.7, 1.8, 1.9], "900 K": [2.1, 2.1, 2.1, 2.3]}, "seebeck_mass_in_electron_masses": {"300 K": [5.0, 4.9, 4.9, 4.0], "600 K": [3.7, 3.7, 3.6, 3.2], "900 K": [3.0, 3.0, 2.9, 2.6]}, "highest_power_factor_over_relaxation_time_1e10_W_per_m_K2_s": {"300 K": 26, "600 K": 36, "900 K": 40}, "doping_at_that_power_factor_per_cm3": {"300 K": 5e+20, "600 K": 7e+20, "900 K": 9e+20}, "seebeck_coefficient_at_that_power_factor_microvolt_per_K": {"300 K": 172, "600 K": 187, "900 K": 192}, "gap_of_these_bands_eV": 1.74}, "ground_state": {"method": "r²SCAN", "program": "dft", "energy_above_hull_meV_per_atom": 54, "magnetic_order": "none"}, "notes_on_the_results": {"notes": ["The bands have a gap of 1.74 eV, against a gap of 1.75 eV without spin–orbit coupling.", "Within 0.3 eV of their top, the valence bands have maxima at X (3 valleys) and at Γ (one valley, 0.03 eV lower). Valleys with a barrier of under 15 meV between them count as one.", "The undoped values hang on the gap, and the coefficient above all on the assumption that electrons and holes have the same relaxation time. At 900 K they hold only for a perfect crystal, since a real one's defects can outnumber so few carriers. At 900 K the coefficient can be tens of μV/K off, since the sums count no state over 18 kT from the Fermi level. At 300 and 600 K the gap is too wide for the sums to give them.", "The remaining notes are on the crystal's structure and ground state.", "Another structure of this formula, a measured one (COD 9010609) in space group P6_3mc, lies 9 meV per atom below the crystal."], "on_the_method": {"known_error": "In our only tests with gaps over 1 eV in r²SCAN, on three oxides and TiCoSb, whose gaps reach 2.2 eV, it fell short of all 14 measured coefficients, typically by a third."}}, "run_times": {"this_property": ["r²SCAN+SOC single point with band energies, 3 runs (15 atoms, 4×4×4 k-mesh): from 17 s (bands at 10 k-points) to 40 s (bands at 65 k-points) on 16 vCPUs (AMD EPYC), summing to 89 s.", "BoltzTraP2, band interpolation and Boltzmann transport (15 atoms, 10 bands, 95 irreducible k-points): 4 s on 4 vCPUs (AMD EPYC).", "BoltzTraP2, band interpolation and search for valleys (15 atoms, 10 bands, 95 irreducible k-points): 3 s on 4 vCPUs (AMD EPYC).", "Together these used 24 vCPU-minutes."]}}